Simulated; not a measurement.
{"formula": "C12H9BrN2", "space_group": "P-1", "property": "effective masses", "method": {"name": "r²SCAN+rVV10 without spin–orbit coupling or phonons, as the bare bands' conductivity masses, averaged over each edge's carriers at 300 K", "program": "The DFT code and BoltzTraP2 26.3.1"}, "notes": ["A carrier's mass is the harmonic mean over directions.", "The distance to the next band is the least at one k-point, among the states within 0.1 eV of the edge.", "Coordinates of k are in the reciprocal axes of the conventional cell.", "The remaining notes are on the crystal's structure and ground state.", "In a crystal of molecules, the gap in r²SCAN+rVV10 was typically 35 to 45% narrower than by G₀W₀ in our tests."], "values": {"electron_mass_mₑ": 5.1, "electron_masses_by_direction_mₑ": {"at 4° from a": 2.5, "at 2° from [1−1−1]": 7.0, "at 13° from [01−1]": 26}, "electron_density_of_states_mass_mₑ": 6.1, "effective_density_of_conduction_states_at_300_K_per_cm3": 3.8e+20, "conduction_bottom_at": "near k = (0.53, 0.19, 0.25)", "distance_to_the_next_conduction_band_eV": 0.01, "hole_mass_mₑ": 4.3, "hole_masses_by_direction_mₑ": {"at 15° from c": 2.1, "at 25° from [1−10]": 5.9, "at 25° from [110]": 22}, "hole_density_of_states_mass_mₑ": 4.8, "effective_density_of_valence_states_at_300_K_per_cm3": 2.7e+20, "valence_top_at": "zone-boundary point k = (0.5, 0.5, 0)", "distance_to_the_next_valence_band_eV": 0.03}, "structure": {"cell": {"a": 4.953, "b": 9.426, "c": 11.452, "alpha": 76.83, "beta": 78.45, "gamma": 78.11}, "sites": [["C", "2i", 0.0491, 0.2579, 0.3491], ["C", "2i", 0.0665, 0.7861, 0.064], ["C", "2i", 0.0886, 0.2885, 0.128], ["C", "2i", 0.1002, 0.8114, 0.851], ["C", "2i", 0.1253, 0.3093, 0.9232], ["C", "2i", 0.1174, 0.2899, 0.4527], ["C", "2i", 0.1318, 0.8444, 0.6383], ["C", "2i", 0.1599, 0.3283, 0.2308], ["C", "2i", 0.1822, 0.8477, 0.949], ["C", "2i", 0.2849, 0.3943, 0.4384], ["C", "2i", 0.3304, 0.4343, 0.2188], ["C", "2i", 0.3865, 0.468, 0.3218], ["H", "2i", 0.0336, 0.2337, 0.5423], ["H", "2i", 0.121, 0.8102, 0.1438], ["H", "2i", 0.2212, 0.3559, 0.8327], ["H", "2i", 0.2232, 0.8991, 0.5493], ["H", "2i", 0.3302, 0.9232, 0.9321], ["H", "2i", 0.3337, 0.9521, 0.7207], ["H", "2i", 0.3374, 0.4191, 0.518], ["H", "2i", 0.4143, 0.4889, 0.1287], ["H", "2i", 0.508, 0.5544, 0.3131], ["N", "2i", 0.2006, 0.3473, 0.0146], ["N", "2i", 0.2035, 0.8725, 0.7336], ["Br", "2i", 0.4264, 0.8787, 0.3049]], "relaxed_in": "r²SCAN+rVV10", "starting_structure": "a measured one from the Crystallography Open Database"}, "ground_state": {"method": "r²SCAN+rVV10", "program": "dft", "energy_above_hull_meV_per_atom": 202, "magnetic_order": "none"}, "notes_on_the_results": {"notes": ["The remaining notes are on the crystal's structure and ground state.", "Its volume ends 6% smaller than in the measured structure from which it began. The calculation leaves out thermal and zero-point expansion."], "on_the_method": {"known_error": "We have no test on crystals of molecules or on bands as narrow as its electrons' and holes', whose masses depend strongly on the functional, and whose real carriers often hop as small polarons."}}, "run_times": {"this_property": ["r²SCAN+rVV10 single point with band energies, 6 runs (48 atoms, 20 k-points): from 10 s (bands at 1 k-point) to 59 s (bands at 320 k-points) on 16 vCPUs (Intel Xeon), summing to 2.8 min.", "BoltzTraP2, band interpolation and Boltzmann transport (48 atoms, 8 bands, 494 irreducible k-points): 7 s on 4 vCPUs (AMD EPYC).", "Together these used 45 vCPU-minutes."]}}